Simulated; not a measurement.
{"series": "Zr on Ga in InGaZnO₄", "what_changes": "the dopant's concentration, and with it the shape of its ordered array", "about": "These values are gathered from the members' own records, and the series may have further members that aren't given here. A pair of members is compared in the methods that have both. The methods disagree on it if two put it in opposite orders, each by more than any stated margin, and it's otherwise too close to tell if one is within that margin. Signs are counted likewise. A percentage is null where the mean size is within the margin. Agreement between methods doesn't show that they're right.", "quantities": [{"quantity": "free electrons for each dopant, with holes negative", "methods_and_checks": ["Plane-wave PAW calculations in VASP 6.6.1 (our patched build) of ordered supercells with the undoped lattice, on r²SCAN's structures (with rVV10 in a layered host), with no spin–orbit coupling. Our own script unfolds their bands onto the host's."], "members": [{"member": "4% of the Ga sites (4.9×10²⁰ cm⁻³)", "r²SCAN": 1.0, "TASK": 1.0, "LAK": 1.0}, {"member": "6.25% of the Ga sites (7.7×10²⁰ cm⁻³)", "r²SCAN": 1.0, "TASK": 1.0, "LAK": 1.0}, {"member": "11.1% of the Ga sites (1.4×10²¹ cm⁻³)", "HSE06": 1.0, "r²SCAN": 1.0, "TASK": 1.0, "LAK": 1.0}, {"member": "25% of the Ga sites (3.1×10²¹ cm⁻³)", "note": "In HSE06, r²SCAN, TASK and LAK its effect on the Fermi level is uncertain.", "HSE06": 1.0, "r²SCAN": 1.0, "TASK": 1.0, "LAK": 1.0}], "agreement": {"margin": 0.15, "all methods": {"on_each_member's_sign": {"agree": 4, "disagree": 0}, "on_each_pair's_order": {"agree": 0, "disagree": 0, "too_close_to_tell": 6}}, "TASK against r²SCAN": {"on_each_member's_sign": {"agree": 4, "disagree": 0}, "on_each_pair's_order": {"agree": 0, "disagree": 0, "too_close_to_tell": 6}, "mean_difference": 0.0, "mean_absolute_difference_as_percent_of_the_mean_size": 0.0, "mean_absolute_difference_in_changes_between_members_as_percent_of_their_mean_size": null}, "LAK against r²SCAN": {"on_each_member's_sign": {"agree": 4, "disagree": 0}, "on_each_pair's_order": {"agree": 0, "disagree": 0, "too_close_to_tell": 6}, "mean_difference": 0.0, "mean_absolute_difference_as_percent_of_the_mean_size": 0.0, "mean_absolute_difference_in_changes_between_members_as_percent_of_their_mean_size": null}, "HSE06 against r²SCAN": {"on_each_member's_sign": {"agree": 2, "disagree": 0}, "on_each_pair's_order": {"agree": 0, "disagree": 0, "too_close_to_tell": 1}, "mean_difference": 0.0, "mean_absolute_difference_as_percent_of_the_mean_size": 0.0, "mean_absolute_difference_in_changes_between_members_as_percent_of_their_mean_size": null}}}, {"quantity": "the change in the gap between the host's band edges, at the undoped lattice, in eV", "methods_and_checks": ["Plane-wave PAW calculations in VASP 6.6.1 (our patched build) of ordered supercells with the undoped lattice, on r²SCAN's structures (with rVV10 in a layered host), with no spin–orbit coupling. Our own script unfolds their bands onto the host's. None of these functionals has the carriers' dynamical screening, which narrows a real doped crystal's gap, and only the hybrid has part of their exchange. The gap's narrowing by carriers missed our check: for Si in β-Ga₂O₃ and Zn in GaAs, HSE06 gave only about 12% of that inferred from measurements, and the meta-GGAs about 5%. For 11 isovalent dopants in tetrahedral hosts and In₂O₃, HSE06's change of gap, with the lattice free, always had the measured sign, and a median error of 0.02 eV, or 18% (15 to 34% in the meta-GGAs). It missed our check on the differences between one host's dopants. The array's shape matters. For 147 dopants in two shapes of cell, scaled to one concentration, r²SCAN's change of gap differed by a median of 0.012 eV (28% of it), and for one in ten by over 0.04 eV, or more than its own size. The edges are the host's own, at 0.33 of the way from Γ to Z and at Γ, and each is the mean of any states that the dopant splits, at one k-point of the cell. Its own states, a split-off one or another valley may lie further into the gap."], "members": [{"member": "4% of the Ga sites (4.9×10²⁰ cm⁻³)", "r²SCAN": 0.036, "TASK": 0.025, "LAK": 0.042}, {"member": "6.25% of the Ga sites (7.7×10²⁰ cm⁻³)", "r²SCAN": 0.061, "TASK": 0.037, "LAK": 0.069}, {"member": "11.1% of the Ga sites (1.4×10²¹ cm⁻³)", "HSE06": -0.028, "r²SCAN": 0.114, "TASK": 0.086, "LAK": 0.129}, {"member": "25% of the Ga sites (3.1×10²¹ cm⁻³)", "note": "In HSE06, r²SCAN, TASK and LAK its effect on the Fermi level is uncertain.", "HSE06": -0.055, "r²SCAN": 0.211, "TASK": 0.139, "LAK": 0.247}], "agreement": {"margin": 0.01, "all methods": {"on_each_member's_sign": {"agree": 2, "disagree": 2}, "on_each_pair's_order": {"agree": 5, "disagree": 1}}, "TASK against r²SCAN": {"on_each_member's_sign": {"agree": 4, "disagree": 0}, "on_each_pair's_order": {"agree": 6, "disagree": 0}, "mean_difference": -0.0337, "mean_absolute_difference_as_percent_of_the_mean_size": 32.0, "mean_absolute_difference_in_changes_between_members_as_percent_of_their_mean_size": 32.4}, "LAK against r²SCAN": {"on_each_member's_sign": {"agree": 4, "disagree": 0}, "on_each_pair's_order": {"agree": 6, "disagree": 0}, "mean_difference": 0.0163, "mean_absolute_difference_as_percent_of_the_mean_size": 15.4, "mean_absolute_difference_in_changes_between_members_as_percent_of_their_mean_size": 16.8}, "HSE06 against r²SCAN": {"on_each_member's_sign": {"agree": 0, "disagree": 2}, "on_each_pair's_order": {"agree": 0, "disagree": 1}, "mean_difference": -0.204, "mean_absolute_difference_as_percent_of_the_mean_size": 125.5, "mean_absolute_difference_in_changes_between_members_as_percent_of_their_mean_size": 127.8}}}, {"quantity": "the change in the gap once the lattice is free, in eV", "methods_and_checks": ["Plane-wave PAW calculations in VASP 6.6.1 (our patched build) of ordered supercells with the undoped lattice, on r²SCAN's structures (with rVV10 in a layered host), with no spin–orbit coupling. Our own script unfolds their bands onto the host's. None of these functionals has the carriers' dynamical screening, which narrows a real doped crystal's gap, and only the hybrid has part of their exchange. The gap's narrowing by carriers missed our check: for Si in β-Ga₂O₃ and Zn in GaAs, HSE06 gave only about 12% of that inferred from measurements, and the meta-GGAs about 5%. For 11 isovalent dopants in tetrahedral hosts and In₂O₃, HSE06's change of gap, with the lattice free, always had the measured sign, and a median error of 0.02 eV, or 18% (15 to 34% in the meta-GGAs). It missed our check on the differences between one host's dopants. The array's shape matters. For 147 dopants in two shapes of cell, scaled to one concentration, r²SCAN's change of gap differed by a median of 0.012 eV (28% of it), and for one in ten by over 0.04 eV, or more than its own size. The edges are the host's own, at 0.33 of the way from Γ to Z and at Γ, and each is the mean of any states that the dopant splits, at one k-point of the cell. Its own states, a split-off one or another valley may lie further into the gap. To that is added the undoped host's change of gap, in r²SCAN, under the strain that would free the doped cell."], "members": [{"member": "4% of the Ga sites (4.9×10²⁰ cm⁻³)", "r²SCAN": 0.01, "TASK": -0.001, "LAK": 0.016}, {"member": "6.25% of the Ga sites (7.7×10²⁰ cm⁻³)", "r²SCAN": 0.02, "TASK": -0.003, "LAK": 0.028}, {"member": "11.1% of the Ga sites (1.4×10²¹ cm⁻³)", "HSE06": -0.1, "r²SCAN": 0.041, "TASK": 0.013, "LAK": 0.056}, {"member": "25% of the Ga sites (3.1×10²¹ cm⁻³)", "note": "In HSE06, r²SCAN, TASK and LAK its effect on the Fermi level is uncertain.", "HSE06": -0.218, "r²SCAN": 0.048, "TASK": -0.024, "LAK": 0.083}], "agreement": {"margin": 0.01, "all methods": {"on_each_member's_sign": {"agree": 0, "disagree": 2, "too_close_to_tell": 2}, "on_each_pair's_order": {"agree": 2, "disagree": 3, "too_close_to_tell": 1}}, "TASK against r²SCAN": {"on_each_member's_sign": {"agree": 1, "disagree": 1, "too_close_to_tell": 2}, "on_each_pair's_order": {"agree": 2, "disagree": 2, "too_close_to_tell": 2}, "mean_difference": -0.0335, "mean_absolute_difference_as_percent_of_the_mean_size": 112.6, "mean_absolute_difference_in_changes_between_members_as_percent_of_their_mean_size": 139.3}, "LAK against r²SCAN": {"on_each_member's_sign": {"agree": 3, "disagree": 0, "too_close_to_tell": 1}, "on_each_pair's_order": {"agree": 4, "disagree": 0, "too_close_to_tell": 2}, "mean_difference": 0.016, "mean_absolute_difference_as_percent_of_the_mean_size": 53.8, "mean_absolute_difference_in_changes_between_members_as_percent_of_their_mean_size": 69.6}, "HSE06 against r²SCAN": {"on_each_member's_sign": {"agree": 0, "disagree": 2}, "on_each_pair's_order": {"agree": 0, "disagree": 0, "too_close_to_tell": 1}, "mean_difference": -0.204, "mean_absolute_difference_as_percent_of_the_mean_size": 457.3, "mean_absolute_difference_in_changes_between_members_as_percent_of_their_mean_size": null}}}, {"quantity": "the Fermi level's depth into the conduction band, in eV", "methods_and_checks": ["Plane-wave PAW calculations in VASP 6.6.1 (our patched build) of ordered supercells with the undoped lattice, on r²SCAN's structures (with rVV10 in a layered host), with no spin–orbit coupling. Our own script unfolds their bands onto the host's. The rise of the absorption edge, or of the Fermi level over the valence edge, missed our check: for 10 donors in oxides and GaN, HSE06's was always above the measured one, by a median of 0.24 eV, or 82%, and the meta-GGAs' by 0.23 to 0.29 eV. It had the right order in 39 of the 41 pairs of one lab's samples that differ by over 0.05 eV. Between two shapes of cell, for 120 donors and acceptors in r²SCAN, the dopant's effect on the Fermi level differed by a median of 0.006 eV (2% of its depth), and for one in ten by over 0.04 eV (9%). Its effect on the mass differed by under 4% of the mass for nine in ten."], "members": [{"member": "4% of the Ga sites (4.9×10²⁰ cm⁻³)", "r²SCAN": 0.771, "TASK": 0.703, "LAK": 0.746}, {"member": "6.25% of the Ga sites (7.7×10²⁰ cm⁻³)", "r²SCAN": 0.97, "TASK": 0.898, "LAK": 0.942}, {"member": "11.1% of the Ga sites (1.4×10²¹ cm⁻³)", "HSE06": 1.321, "r²SCAN": 1.286, "TASK": 1.21, "LAK": 1.257}, {"member": "25% of the Ga sites (3.1×10²¹ cm⁻³)", "note": "In HSE06, r²SCAN, TASK and LAK its effect on the Fermi level is uncertain.", "HSE06": 2.018, "r²SCAN": 1.892, "TASK": 1.835, "LAK": 1.86}], "agreement": {"margin": 0.03, "all methods": {"on_each_member's_sign": {"agree": 4, "disagree": 0}, "on_each_pair's_order": {"agree": 6, "disagree": 0}}, "TASK against r²SCAN": {"on_each_member's_sign": {"agree": 4, "disagree": 0}, "on_each_pair's_order": {"agree": 6, "disagree": 0}, "mean_difference": -0.0683, "mean_absolute_difference_as_percent_of_the_mean_size": 5.5, "mean_absolute_difference_in_changes_between_members_as_percent_of_their_mean_size": 1.7}, "LAK against r²SCAN": {"on_each_member's_sign": {"agree": 4, "disagree": 0}, "on_each_pair's_order": {"agree": 6, "disagree": 0}, "mean_difference": -0.0285, "mean_absolute_difference_as_percent_of_the_mean_size": 2.3, "mean_absolute_difference_in_changes_between_members_as_percent_of_their_mean_size": 0.6}, "HSE06 against r²SCAN": {"on_each_member's_sign": {"agree": 2, "disagree": 0}, "on_each_pair's_order": {"agree": 1, "disagree": 0}, "mean_difference": 0.0805, "mean_absolute_difference_as_percent_of_the_mean_size": 5.1, "mean_absolute_difference_in_changes_between_members_as_percent_of_their_mean_size": 15.0}}}, {"quantity": "the electrons' optical mass, in free electron masses", "methods_and_checks": ["Plane-wave PAW calculations in VASP 6.6.1 (our patched build) of ordered supercells with the undoped lattice, on r²SCAN's structures (with rVV10 in a layered host), with no spin–orbit coupling. Our own script unfolds their bands onto the host's. The masses missed our check against measured plasma energies: for 10 pairs of host and dopant, HSE06's median error was 32%, and the meta-GGAs' 19 to 34%. In HSE06, Mo in In₂O₃ got no mass, and counts as a miss. P in Ge was within 1%, Sn in In₂O₃ about 10% too light, C in GaAs 45% too heavy, and Nb in SrTiO₃ 65% too light. Two labs' masses for Al in ZnO themselves differ by a factor of 1.8. Between two shapes of cell, for 120 donors and acceptors in r²SCAN, the dopant's effect on the Fermi level differed by a median of 0.006 eV (2% of its depth), and for one in ten by over 0.04 eV (9%). Its effect on the mass differed by under 4% of the mass for nine in ten."], "members": [{"member": "4% of the Ga sites (4.9×10²⁰ cm⁻³)", "r²SCAN": 0.36, "TASK": 0.373, "LAK": 0.365}, {"member": "6.25% of the Ga sites (7.7×10²⁰ cm⁻³)", "r²SCAN": 0.398, "TASK": 0.407, "LAK": 0.401}, {"member": "11.1% of the Ga sites (1.4×10²¹ cm⁻³)", "HSE06": 0.448, "r²SCAN": 0.471, "TASK": 0.479, "LAK": 0.472}, {"member": "25% of the Ga sites (3.1×10²¹ cm⁻³)", "note": "In HSE06, r²SCAN, TASK and LAK its effect on the Fermi level is uncertain.", "HSE06": 0.594, "r²SCAN": 0.638, "TASK": 0.632, "LAK": 0.63}], "agreement": {"margin": 0.05, "all methods": {"on_each_member's_sign": {"agree": 4, "disagree": 0}, "on_each_pair's_order": {"agree": 5, "disagree": 0, "too_close_to_tell": 1}}, "TASK against r²SCAN": {"on_each_member's_sign": {"agree": 4, "disagree": 0}, "on_each_pair's_order": {"agree": 5, "disagree": 0, "too_close_to_tell": 1}, "mean_difference": 0.006, "mean_absolute_difference_as_percent_of_the_mean_size": 1.9, "mean_absolute_difference_in_changes_between_members_as_percent_of_their_mean_size": 6.4}, "LAK against r²SCAN": {"on_each_member's_sign": {"agree": 4, "disagree": 0}, "on_each_pair's_order": {"agree": 5, "disagree": 0, "too_close_to_tell": 1}, "mean_difference": 0.00025, "mean_absolute_difference_as_percent_of_the_mean_size": 0.9, "mean_absolute_difference_in_changes_between_members_as_percent_of_their_mean_size": 4.5}, "HSE06 against r²SCAN": {"on_each_member's_sign": {"agree": 2, "disagree": 0}, "on_each_pair's_order": {"agree": 1, "disagree": 0}, "mean_difference": -0.0335, "mean_absolute_difference_as_percent_of_the_mean_size": 6.0, "mean_absolute_difference_in_changes_between_members_as_percent_of_their_mean_size": 12.6}}}, {"quantity": "the electrons' optical mass over that of the undoped host's rigid bands with as many, less one, in %", "methods_and_checks": ["Plane-wave PAW calculations in VASP 6.6.1 (our patched build) of ordered supercells with the undoped lattice, on r²SCAN's structures (with rVV10 in a layered host), with no spin–orbit coupling. Our own script unfolds their bands onto the host's. Between two shapes of cell, for 120 donors and acceptors in r²SCAN, the dopant's effect on the Fermi level differed by a median of 0.006 eV (2% of its depth), and for one in ten by over 0.04 eV (9%). Its effect on the mass differed by under 4% of the mass for nine in ten."], "members": [{"member": "4% of the Ga sites (4.9×10²⁰ cm⁻³)", "r²SCAN": 2.0, "TASK": 1.0, "LAK": 2.0}, {"member": "6.25% of the Ga sites (7.7×10²⁰ cm⁻³)", "r²SCAN": 2.0, "TASK": 1.0, "LAK": 2.0}, {"member": "11.1% of the Ga sites (1.4×10²¹ cm⁻³)", "HSE06": -1.0, "r²SCAN": 1.0, "TASK": 1.0, "LAK": 2.0}, {"member": "25% of the Ga sites (3.1×10²¹ cm⁻³)", "note": "In HSE06, r²SCAN, TASK and LAK its effect on the Fermi level is uncertain.", "HSE06": -6.0, "r²SCAN": -3.0, "TASK": -3.0, "LAK": -2.0}], "agreement": {"margin": 8.0, "all methods": {"on_each_member's_sign": {"agree": 0, "disagree": 0, "too_close_to_tell": 4}, "on_each_pair's_order": {"agree": 0, "disagree": 0, "too_close_to_tell": 6}}, "TASK against r²SCAN": {"on_each_member's_sign": {"agree": 0, "disagree": 0, "too_close_to_tell": 4}, "on_each_pair's_order": {"agree": 0, "disagree": 0, "too_close_to_tell": 6}, "mean_difference": -0.5, "mean_absolute_difference_as_percent_of_the_mean_size": null, "mean_absolute_difference_in_changes_between_members_as_percent_of_their_mean_size": null}, "LAK against r²SCAN": {"on_each_member's_sign": {"agree": 0, "disagree": 0, "too_close_to_tell": 4}, "on_each_pair's_order": {"agree": 0, "disagree": 0, "too_close_to_tell": 6}, "mean_difference": 0.5, "mean_absolute_difference_as_percent_of_the_mean_size": null, "mean_absolute_difference_in_changes_between_members_as_percent_of_their_mean_size": null}, "HSE06 against r²SCAN": {"on_each_member's_sign": {"agree": 0, "disagree": 0, "too_close_to_tell": 2}, "on_each_pair's_order": {"agree": 0, "disagree": 0, "too_close_to_tell": 1}, "mean_difference": -2.5, "mean_absolute_difference_as_percent_of_the_mean_size": null, "mean_absolute_difference_in_changes_between_members_as_percent_of_their_mean_size": null}}}, {"quantity": "the rise of the vertical absorption edge with electrons, at the undoped lattice, in eV", "methods_and_checks": ["Plane-wave PAW calculations in VASP 6.6.1 (our patched build) of ordered supercells with the undoped lattice, on r²SCAN's structures (with rVV10 in a layered host), with no spin–orbit coupling. Our own script unfolds their bands onto the host's. None of these functionals has the carriers' dynamical screening, which narrows a real doped crystal's gap, and only the hybrid has part of their exchange. The rise of the absorption edge, or of the Fermi level over the valence edge, missed our check: for 10 donors in oxides and GaN, HSE06's was always above the measured one, by a median of 0.24 eV, or 82%, and the meta-GGAs' by 0.23 to 0.29 eV. It had the right order in 39 of the 41 pairs of one lab's samples that differ by over 0.05 eV."], "members": [{"member": "4% of the Ga sites (4.9×10²⁰ cm⁻³)", "r²SCAN": 0.81, "TASK": 0.73, "LAK": 0.789}, {"member": "6.25% of the Ga sites (7.7×10²⁰ cm⁻³)", "r²SCAN": 1.033, "TASK": 0.937, "LAK": 1.013}, {"member": "11.1% of the Ga sites (1.4×10²¹ cm⁻³)", "HSE06": 1.302, "r²SCAN": 1.408, "TASK": 1.307, "LAK": 1.394}, {"member": "25% of the Ga sites (3.1×10²¹ cm⁻³)", "note": "In HSE06, r²SCAN, TASK and LAK its effect on the Fermi level is uncertain.", "HSE06": 1.965, "r²SCAN": 2.105, "TASK": 1.977, "LAK": 2.109}], "agreement": {"margin": 0.03, "all methods": {"on_each_member's_sign": {"agree": 4, "disagree": 0}, "on_each_pair's_order": {"agree": 6, "disagree": 0}}, "TASK against r²SCAN": {"on_each_member's_sign": {"agree": 4, "disagree": 0}, "on_each_pair's_order": {"agree": 6, "disagree": 0}, "mean_difference": -0.101, "mean_absolute_difference_as_percent_of_the_mean_size": 7.6, "mean_absolute_difference_in_changes_between_members_as_percent_of_their_mean_size": 3.5}, "LAK against r²SCAN": {"on_each_member's_sign": {"agree": 4, "disagree": 0}, "on_each_pair's_order": {"agree": 6, "disagree": 0}, "mean_difference": -0.0128, "mean_absolute_difference_as_percent_of_the_mean_size": 1.1, "mean_absolute_difference_in_changes_between_members_as_percent_of_their_mean_size": 1.9}, "HSE06 against r²SCAN": {"on_each_member's_sign": {"agree": 2, "disagree": 0}, "on_each_pair's_order": {"agree": 1, "disagree": 0}, "mean_difference": -0.123, "mean_absolute_difference_as_percent_of_the_mean_size": 7.0, "mean_absolute_difference_in_changes_between_members_as_percent_of_their_mean_size": 4.9}}}, {"quantity": "the lattice's mean linear strain over the dopants' density, in Å³", "methods_and_checks": ["r²SCAN in VASP 6.6.1 (our patched build): the stress of an ordered supercell, relaxed at the undoped lattice, over the host's stiffness. Against measured lattices, for 17 dopants in Si, Ge, diamond, GaAs, GaSb and two oxides, the median error in the strain over the dopants' density was 0.25 Å³, or 9%, with every sign right, which passed our check. In those oxides, Nb's in SrTiO₃ was 1% too large, and Sn's in In₂O₃ 37% too small. It has no layered host."], "members": [{"member": "4% of the Ga sites (4.9×10²⁰ cm⁻³)", "r²SCAN": 4.64}, {"member": "6.25% of the Ga sites (7.7×10²⁰ cm⁻³)", "r²SCAN": 4.61}, {"member": "11.1% of the Ga sites (1.4×10²¹ cm⁻³)", "r²SCAN": 4.68}, {"member": "25% of the Ga sites (3.1×10²¹ cm⁻³)", "note": "In HSE06, r²SCAN, TASK and LAK its effect on the Fermi level is uncertain.", "r²SCAN": 4.74}]}]}